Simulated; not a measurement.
{"formula": "Na4ZnPd3O8", "space_group": "C2/m", "property": "orbital make-up of the electronic states", "method": {"name": "r²SCAN, with Löwdin's projections of the states", "program": "our DFT code", "known_error": "In our tests on 61 crystals, our DFT code and VASP agreed within 0.05 eV on a centre and 1 point on a share nine times in ten, but another choice of orbitals often changes a share by 10 to 60% of itself, and typically moves a centre by 0.1 eV, or by 0.3 for an early metal's d and 0.7 for a metal's p."}, "notes": ["Our DFT code projects the states on free atoms' orbitals, made orthogonal by Löwdin's method, and our own script averages over energy, so counts and shares are approximate.", "A shell's centre is the mean energy of the middle 80% of its filled states, over all its element's atoms, and its marks are the means around their 10% and 90% points. Its count includes its share of the bonds, so a formally empty shell has one too.", "What a shell has below the lowest energy that is counted, as in the 2s bands of N, O and F, is left out, so its count can be short.", "In our tests against measurement (in arXiv:1505.05245 and arXiv:2007.11150), r²SCAN put the d states of Zn and Cd 1.6 to 3.2 eV too high.", "Energies are from the valence-band top, and states are counted down to −12 eV, or −17 for Zn 3d. A shell may have gaps between its marks, so its centre is a mean and needn't be a level. Weight in a distant band can pull a mark far out, and the centre too.", "The shares of the highest filled and the lowest empty state are means over any states that are degenerate with them. Those within 0.3 eV can differ, since a flatter band nearby can outweigh that state.", "The rest of the states lies in shells that aren't named, such as most elements' outer s, or in no orbital, as between the atoms. Most metals' empty p shells aren't projected on, so their neighbours' counts and shares take in part of that weight.", "The remaining notes are on the crystal's structure and ground state.", "The gap of an oxide of Zn, Cd, In or tetravalent Sn in r²SCAN is often half the real one."], "structure": {"cell": {"a": 11.499, "b": 6.04, "c": 6.139, "beta": 121.18}, "sites": [["Na", "2a", 0, 0, 0], ["Na", "2b", 0, 0.5, 0], ["Na", "4f", 0.25, 0.25, 0.5], ["Zn", "2c", 0, 0, 0.5], ["Pd", "2d", 0, 0.5, 0.5], ["Pd", "4e", 0.25, 0.25, 0], ["O", "4i", 0.2224, 0, 0.1871], ["O", "4i", 0.2535, 0, 0.7826], ["O", "8j", 0.0433, 0.2546, 0.7537]], "relaxed_in": "r²SCAN", "starting_structure": "a calculated one from the Alexandria database"}, "values": {"filled_shells": {"Zn 3d": {"electrons_per_atom": 9.9, "centre_eV": -5.74, "lower_mark_eV": -6.5, "upper_mark_eV": -3.9}, "Pd 4d": {"electrons_per_atom": 8.1, "centre_eV": -3.68, "lower_mark_eV": -6.6, "upper_mark_eV": -0.8}, "O 2p": {"electrons_per_atom": 5.0, "centre_eV": -3.71, "lower_mark_eV": -6.4, "upper_mark_eV": -1.3}}, "shares_within_0.3_eV_of_the_valence_band_top_percent": {"Pd 4d": 53, "O 2p": 41, "the rest": 7}, "shares_within_0.3_eV_of_the_conduction_band_bottom_percent": {"Pd 4d": 44, "O 2p": 37, "the rest": 19}, "shares_of_the_highest_filled_state_percent": {"Pd 4d": 48, "O 2p": 46, "the rest": 5}, "shares_of_the_lowest_empty_state_percent": {"Pd 4d": 43, "O 2p": 33, "the rest": 24}}, "ground_state": {"method": "r²SCAN", "program": "our DFT code", "energy_above_hull_meV_per_atom": 46, "magnetic_order": "none"}, "run_times": {"this_property": ["Our DFT code, r²SCAN single point with density of states (16 atoms, 6×6×6 k-mesh, 11×11×11 k-mesh for the density of states): 79 s on 16 vCPUs (Intel Xeon)."]}}